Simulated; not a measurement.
{"formula": "CuCo2Br6", "space_group": "C2/c", "property": "relaxed structure and formation energy", "method": {"name": "r²SCAN+U+rVV10 (U = 2.3 eV on Co)", "program": "dft", "known_error": "On oxides and halides with a U in our tests, it missed measured formation enthalpies by 0.03 eV per atom and volumes by 2% on average. Its competing phases and elements may have used any of our builds. Put on one zero, their energies agreed within 0.13 meV per atom in nine of ten, but about one magnetic run in fifty ended in another state."}, "notes": ["DFT took every step of the relaxation. No distortion of lower symmetry was looked for, except any that an order of spins or orbitals brings, so the crystal may be unstable against one.", "The hull is built from a list of measured and predicted phases of these elements, in the same method. Most of those were relaxed by a learned potential and then loosely by DFT, which in a few left the potential's cell as it was.", "The energies of the metals with a U, and of O₂, F₂ and Cl₂, each have a shift that is fitted to measured formation enthalpies.", "A label such as Br1 counts that element's sites, in the structure's order.", "The formation energy is relative to fcc Cu, Co's fitted energy and solid Br₂.", "Our list of phases has no other structure of this formula, so none was compared.", "r²SCAN binds monovalent Cu in halides too weakly against divalent Cu and the metal, by 0.3 to 0.5 eV for each Cu atom in our tests against measurement. So it makes the real CuCl, CuBr and CuI unstable, and halides with less Cu too stable.", "r²SCAN+U+rVV10 can choose the wrong magnetic order, or give one to a crystal that really has none."], "caution": "Some of these results are doubtful; see the notes after them.", "structure": {"cell": {"a": 13.975, "b": 12.12, "c": 6.486, "beta": 114.46}, "sites": [["Cu", "4e", 0, 0.1797, 0.25], ["Co", "8f", 0.1958, 0.4087, 0.3224], ["Br", "8f", 0.1191, 0.0922, 0.5933], ["Br", "8f", 0.1194, 0.2454, 0.1025], ["Br", "8f", 0.1323, 0.4201, 0.6165]], "relaxed_in": "r²SCAN+U+rVV10 (U = 2.3 eV on Co)", "before_relaxation": {"source": "a calculated one from the Alexandria database", "space_group": "C2/c", "cell": {"a": 13.884, "b": 14.049, "c": 6.585, "beta": 113.8}, "sites": [["Cu", "4e", 0, 0.2126, 0.25], ["Co", "8f", 0.2217, 0.4171, 0.3429], ["Br", "8f", 0.0995, 0.1101, 0.5656], ["Br", "8f", 0.1133, 0.2979, 0.1126], ["Br", "8f", 0.1788, 0.4313, 0.6603]]}}, "values": {"formation_energy_eV_per_atom": -0.514, "energy_above_hull_meV_per_atom": 79, "band_gap_eV": 0.7, "gap_is_direct": false, "least_direct_gap_eV": 0.72, "density_g_per_cm3": 4.39, "volume_Å3_per_atom": 27.78, "magnetic_order": "antiferromagnetic", "kind_of_order_is_decided_in_this_method": true, "net_moment_μB_per_formula_unit": 0.0, "dimensions_of_bonding": 3, "is_polar": false, "nearest_neighbours_Å": {"Cu–Br": 2.38, "Co–Br": 2.41}, "neighbours": {"Cu": "4 Br (2 at 2.38 and 2 at 2.40 Å) [CuBr₄, with angles of 96, 101, 128 and 141°]", "Co": "4 Br (2 at 2.41, 1 at 2.42 and 1 at 2.43 Å) [CoBr₄ tetrahedron, angles 102 to 122°]", "Br1": "1 Cu at 2.40 Å and 1 Co at 2.41 Å (Cu–Br–Co 119°)", "Br2": "1 Cu at 2.38 Å and 1 Co at 2.41 Å (Cu–Br–Co 104°)", "Br3": "2 Co at 2.42 and 2.43 Å (108° apart)"}, "shortest_distances_of_other_pairs_Å": {"Cu–Co": 3.79, "Co–Co": 3.93}, "lowest_mixture_of_other_formulas": [{"formula": "CoBr2", "space_group": "P-3m1", "share_of_atoms": 0.667, "formation_energy_eV_per_atom": -0.679, "structure_is_from": "the Materials Project"}, {"formula": "CuBr2", "space_group": "C2/m", "share_of_atoms": 0.333, "formation_energy_eV_per_atom": -0.422, "structure_is_from": "the Materials Project"}], "energy_above_that_mixture_meV_per_atom": 79}, "notes_on_the_results": {"notes": ["The crystal's relaxation moved far from the starting structure.", "Through its 4 Br, Cu shares corners with 4 Co. Through its 4 Br, Co shares corners with 2 Cu and 2 Co (Co–Br–Co 108°).", "Started from a learned potential's guess instead, DFT relaxes the crystal into another form, which isn't clearly lower.", "Occupations of the d shells' natural orbitals, out of 1 for each spin, with U = 2.3 eV on Co: Co, majority 1.00 × 4, 0.99 and minority 0.99 × 2, 0.14, 0.11 × 2.", "The electrons with a U may settle in several states, and this is the lowest that a search found in this cell.", "The band gap is indirect, from the zone-boundary point k = (1, 0, −0.5) to a point near k = (0, 0.25, 0). The least direct gap lies at the zone-boundary point k = (1, 0, −0.5). Here k is in the reciprocal axes of the conventional cell.", "The crystal has moments on Cu, which has no U, and in our tests on such compounds the gap in r²SCAN+U+rVV10 was typically a third of HSE06's."]}, "run_times": {"relaxation_and_ground_state": ["The learned potential PET-OMat, first guess at the structure, which DFT may not use (18 atoms): 11 s on 4 vCPUs (Intel Xeon).", "r²SCAN+U+rVV10 single point, 61 runs (spin-polarised): from 6 s (18 atoms, 32 k-points, light settings) to 85 s (18 atoms, 96 k-points) on 16 vCPUs, summing to 28 min.", "r²SCAN+U+rVV10 single point, 5 runs (18 atoms): from 29 s (12 k-points, spin-polarised, light settings) to 39 s (18 k-points, spin-polarised) on 4 vCPUs (Intel Xeon), summing to 2.8 min.", "r²SCAN+U+rVV10 search for the lowest filling of the orbitals, 3 runs (18 atoms, 9 k-points, spin-polarised, light settings): 2.1 to 11 min each on 4 vCPUs (Intel Xeon), summing to 22 min.", "r²SCAN+U+rVV10 search for the lowest filling of the orbitals (36 atoms, 4 k-points, spin-polarised, light settings): 64 s on 16 vCPUs (Intel Xeon).", "r²SCAN+U+rVV10 relaxation, 12 runs (spin-polarised): from 16 s (18 atoms, 90 k-points, 2 steps) to 3.0 min (36 atoms, 24 k-points, 5 steps) on 16 vCPUs, summing to 14 min.", "r²SCAN+U+rVV10 single point with band energies, 3 runs (18 atoms, 96 k-points, spin-polarised): from 65 s (bands at 20 k-points) to 2.0 min (bands at 106 k-points) on 16 vCPUs (Intel Xeon), summing to 4.8 min.", "Together these used 14 vCPU-hours."]}}